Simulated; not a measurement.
{"formula": "LaSb5O12", "space_group": "R-3m", "property": "phonon spectrum", "method": {"name": "harmonic phonons by finite displacements in r²SCAN", "program": "The DFT code for the forces and phonopy 4.13 for the interpolation, with our own scripts for the force constants and sums", "known_error": "In our tests of r²SCAN on insulators without moments, the highest optical frequency at Γ, without any longitudinal shift, was typically 1.3% from the measured one (91 crystals) and the entropy at 298 K 1.2% (62), with nine in ten within about 6 and 4%, but one soft polar mode was 30% too low."}, "notes": ["The force constants are from frozen waves at 4 distinct wavevectors, on a superlattice that is at least 13 Å across.", "The LO–TO splitting is from Born charges and ε∞ found by perturbation theory with r²SCAN.", "The optical frequencies at Γ are without the shift of the longitudinal modes.", "The sums over the modes are given whether or not the crystal survives to each temperature, and leave out anharmonicity and thermal expansion.", "An instability between the calculated wavevectors could be missed, as could a weak one to a uniform strain.", "The Debye temperature is that of a Debye spectrum with the same mean frequency, and can lie far from the usual one, which rests on the sound waves.", "The dispersion's lines are in the reciprocal axes of the conventional cell, and run from Γ up to the wave that doubles the primitive cell. A point with * is interpolated, which is least sure for the lowest branches, and can make a real mode imaginary. At ζ = 0 the longitudinal modes have their shift for that direction.", "Wavevectors q are in the reciprocal axes of the conventional cell.", "The values leave out spin–orbit coupling.", "The remaining notes are on the crystal's structure and ground state.", "The gap in r²SCAN is typically 20 to 30% too narrow, by our tests."], "structure": {"cell": {"a": 7.306, "c": 16.551}, "sites": [["La", "3a", 0, 0, 0], ["Sb", "6c", 0, 0, 0.3476], ["Sb", "9d", 0.5, 0, 0.5], ["O", "18h", 0.1247, 0.8753, 0.1338], ["O", "18h", 0.1316, 0.8684, 0.7167]], "relaxed_in": "r²SCAN", "starting_structure": "a measured one from the Crystallography Open Database"}, "values": {"has_imaginary_modes": false, "highest_frequency_cm-1": 827, "optical_frequencies_at_gamma_cm-1": [95, 95, 112, 129, 129, 129, 135, 135, 171, 179, 179, 189, 212, 212, 213, 213, 226, 240, 253, 253, 298, 298, 310, 313, 313, 321, 360, 372, 372, 398, 398, 409, 409, 442, 460, 460, 461, 475, 505, 595, 595, 607, 641, 641, 714, 736, 736, 758, 765, 806, 806], "highest_longitudinal_frequency_at_gamma_cm-1": 811, "frequencies_at_zone_boundary_cm-1": {"q = (1/2, 0, 1/2)": [47, 61, 87, 90, 104, 106, 121, 123, 138, 139, 145, 162, 173, 192, 194, 202, 211, 218, 219, 235, 250, 254, 266, 285, 294, 301, 301, 319, 323, 339, 387, 389, 395, 407, 414, 438, 438, 443, 471, 474, 484, 491, 598, 626, 643, 653, 677, 683, 720, 733, 765, 808, 811, 811], "q = (0, 1/2, 1)": [56, 63, 85, 96, 100, 108, 133, 138, 140, 140, 151, 159, 174, 174, 192, 200, 206, 220, 221, 230, 249, 261, 272, 285, 299, 299, 301, 305, 315, 355, 389, 393, 403, 410, 415, 425, 425, 447, 456, 482, 489, 496, 595, 625, 656, 658, 679, 684, 709, 733, 738, 798, 813, 827], "q = (0, 0, 3/2)": [56, 56, 65, 86, 93, 93, 130, 130, 148, 148, 158, 173, 173, 185, 185, 191, 197, 215, 215, 231, 236, 272, 272, 279, 279, 298, 329, 331, 331, 353, 353, 384, 400, 400, 430, 430, 442, 442, 448, 483, 493, 543, 596, 596, 607, 639, 639, 714, 738, 738, 774, 796, 806, 806]}, "dispersion_cm-1": {"(ζ, 0, 0)": {"ζ = 0": [0, 0, 0, 95, 97, 112, 129, 129, 135, 135, 135, 171, 179, 187, 189, 212, 212, 213, 226, 236, 240, 253, 256, 299, 299, 310, 313, 321, 321, 360, 372, 372, 398, 409, 409, 442, 445, 460, 461, 472, 475, 505, 595, 595, 607, 641, 714, 718, 736, 758, 765, 783, 806, 806], "ζ = 3/4*": [56, 65, 81, 87, 93, 106, 124, 127, 137, 141, 148, 167, 174, 190, 193, 199, 204, 209, 222, 230, 244, 264, 268, 283, 293, 297, 316, 320, 325, 346, 372, 393, 398, 404, 421, 426, 441, 444, 454, 481, 492, 515, 598, 616, 619, 643, 673, 703, 712, 736, 767, 805, 809, 812], "ζ = 3/2": [56, 63, 85, 96, 100, 108, 133, 138, 140, 140, 151, 159, 174, 174, 192, 200, 206, 220, 221, 230, 249, 261, 272, 285, 299, 299, 301, 305, 315, 355, 389, 393, 403, 410, 415, 425, 425, 447, 456, 482, 489, 496, 595, 625, 656, 658, 679, 684, 709, 733, 738, 798, 813, 827]}, "(ζ, ζ, 0)": {"ζ = 0": [0, 0, 0, 95, 97, 112, 129, 129, 135, 135, 135, 171, 179, 187, 189, 212, 212, 213, 226, 236, 240, 253, 256, 299, 299, 310, 313, 321, 321, 360, 372, 372, 398, 409, 409, 442, 445, 460, 461, 472, 475, 505, 595, 595, 607, 641, 714, 718, 736, 758, 765, 783, 806, 806], "ζ = 1/3*": [66, 83, 84, 88, 99, 111, 118, 130, 132, 146, 152, 158, 166, 186, 192, 198, 206, 222, 223, 233, 255, 266, 267, 284, 286, 299, 301, 317, 320, 336, 389, 397, 400, 410, 416, 424, 435, 452, 455, 484, 486, 486, 604, 629, 651, 651, 675, 684, 724, 730, 741, 806, 813, 820], "ζ = 1/2": [56, 63, 85, 96, 100, 108, 133, 138, 140, 140, 151, 159, 174, 174, 192, 200, 206, 220, 221, 230, 249, 261, 272, 285, 299, 299, 301, 305, 315, 355, 389, 393, 403, 410, 415, 425, 425, 447, 456, 482, 489, 496, 595, 625, 656, 658, 679, 684, 709, 733, 738, 798, 813, 827]}, "(0, 0, ζ)": {"ζ = 0": [0, 0, 0, 95, 95, 112, 129, 129, 135, 135, 139, 171, 179, 179, 189, 212, 212, 213, 213, 240, 253, 253, 259, 299, 299, 310, 313, 313, 329, 371, 372, 372, 398, 398, 409, 409, 460, 460, 461, 474, 505, 521, 595, 595, 607, 641, 641, 714, 736, 736, 765, 806, 806, 811], "ζ = 3/4*": [39, 39, 62, 87, 96, 96, 130, 130, 139, 139, 146, 176, 176, 186, 187, 200, 200, 214, 214, 238, 248, 258, 258, 292, 292, 303, 322, 322, 329, 364, 364, 378, 396, 396, 420, 420, 453, 453, 453, 479, 498, 534, 597, 597, 607, 639, 639, 714, 736, 736, 768, 805, 807, 807], "ζ = 3/2": [56, 56, 65, 86, 93, 93, 130, 130, 148, 148, 158, 173, 173, 185, 185, 191, 197, 215, 215, 231, 236, 272, 272, 279, 279, 298, 329, 331, 331, 353, 353, 384, 400, 400, 430, 430, 442, 442, 448, 483, 493, 543, 596, 596, 607, 639, 639, 714, 738, 738, 774, 796, 806, 806]}}, "density_of_states": {"bin_width_cm-1": 50, "percent_of_modes": [1, 8, 11, 9, 10, 9, 7, 6, 9, 7, 1, 1, 5, 4, 5, 2, 5]}, "mean_frequency_cm-1": 364, "mean_frequency_by_element_cm-1": {"La": 123, "Sb": 216, "O": 446}, "debye_temperature_of_the_mean_frequency_K": 698, "widest_gap_cm-1": 52, "branch_groups": [{"branches": 42, "range_cm-1": [0, 543], "kinetic_energy_percent": {"O": 58, "Sb": 35}}, {"branches": 9, "range_cm-1": [595, 774], "kinetic_energy_percent": {"O": 96}}, {"branches": 3, "range_cm-1": [783, 827], "kinetic_energy_percent": {"O": 96}}], "zero_point_energy_meV_per_atom": 67.7, "vibrational_free_energy_meV_per_atom": {"50 K": 67, "100 K": 66, "200 K": 56, "298 K": 39, "600 K": -48, "1000 K": -219}, "vibrational_entropy_J_per_K_mol_atoms": {"50 K": 1.4, "100 K": 5.1, "200 K": 13.1, "298 K": 19.9, "600 K": 34.8, "1000 K": 46.9}, "isochoric_heat_capacity_J_per_K_mol_atoms": {"50 K": 3.1, "100 K": 8.1, "200 K": 15.1, "298 K": 18.9, "600 K": 23.0, "1000 K": 24.2}, "isochoric_specific_heat_at_298_K_J_per_g_K": 0.362, "mean_on_site_force_constant_N_per_m": {"La": 152, "Sb": 482, "O": 228}, "rms_displacement_along_one_axis_at_298_K_Å": {"La": 0.075, "Sb": 0.065, "O": 0.088}, "rms_displacement_along_one_axis_at_0_K_Å": {"La": 0.034, "Sb": 0.031, "O": 0.057}, "rms_displacement_by_axis_at_298_K_Å": {"La": {"c": 0.066, "perpendicular to c": 0.079}, "Sb": {"c": 0.063, "perpendicular to c": 0.066}, "O": {"c": 0.086, "perpendicular to c": 0.089}}}, "measured": ["Measured: highest zone-centre phonon 794 cm⁻¹ (powder, FTIR absorption)."], "ground_state": {"method": "r²SCAN", "program": "dft", "energy_above_hull_meV_per_atom": 0, "magnetic_order": "none"}, "notes_on_the_results": {"notes": ["The zone's boundary is listed only where a wave doubles the cell. The softest mode there has 46% of its kinetic energy on Sb, 29% on O and 25% on La, and moves the atoms mostly perpendicular to c."]}, "run_times": {"this_property": ["r²SCAN single point, 17 runs (18 atoms, 4×4×4 k-mesh): 15 to 37 s each on 4 vCPUs (AMD EPYC), summing to 8.9 min.", "r²SCAN single point, 40 runs (36 atoms, 32 k-points): 19 to 33 s each on 16 vCPUs (AMD EPYC), summing to 16 min.", "r²SCAN DFPT permittivity and Born charges with their ground state (18 atoms, 50 k-points, further k-points of its own for the field's response): 13 s on 16 vCPUs (AMD EPYC).", "phonopy, phonon spectrum and thermal properties from given force constants (18 atoms): 4 s on 4 vCPUs (AMD EPYC).", "phonopy, phonon density of states from given force constants (18 atoms): 2 s on 4 vCPUs (AMD EPYC).", "phonopy, phonon dispersion from given force constants (18 atoms): 2 s on 4 vCPUs (AMD EPYC).", "Together these used 4.9 vCPU-hours."]}}